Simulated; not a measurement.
{"formula": "BaCdS2", "space_group": "Pnma", "property": "relaxed structure and formation energy", "method": {"name": "r²SCAN+rVV10", "program": "dft", "known_error": "On compounds with a large volume per atom in our tests, it missed measured formation enthalpies by 0.06 eV per atom and volumes by 1.7% on average. Its competing phases and elements may have used any of our builds. Put on one zero, their energies agreed within 0.13 meV per atom in nine of ten, but about one magnetic run in fifty ended in another state."}, "notes": ["A learned potential took the relaxation's first steps, and DFT finished it. No distortion of lower symmetry was looked for, except any that an order of spins or orbitals brings, so the crystal may be unstable against one.", "The hull is built from a list of measured and predicted phases of these elements, in the same method. Most of those were relaxed by a learned potential and then loosely by DFT, which in a few left the potential's cell as it was.", "A label such as S1 counts that element's sites, in the structure's order.", "The formation energy is relative to bcc Ba, hcp Cd and orthorhombic S₈.", "The gap in r²SCAN+rVV10 is typically 20 to 30% too narrow, by our tests."], "caution": "Some of these results are doubtful; see the notes after them.", "structure": {"cell": {"a": 7.245, "b": 4.188, "c": 13.873}, "sites": [["Ba", "4c", 0.1296, 0.25, 0.142], ["Cd", "4c", 0.3866, 0.25, 0.8915], ["S", "4c", 0.1113, 0.25, 0.7452], ["S", "4c", 0.233, 0.25, 0.4762]], "relaxed_in": "r²SCAN+rVV10", "before_relaxation": {"source": "a calculated one from the Materials Project", "space_group": "Pnma", "cell": {"a": 7.463, "b": 4.226, "c": 14.264}, "sites": [["Ba", "4c", 0.1547, 0.25, 0.1404], ["Cd", "4c", 0.3267, 0.25, 0.8813], ["S", "4c", 0.0771, 0.25, 0.7378], ["S", "4c", 0.2639, 0.25, 0.4699]]}}, "values": {"formation_energy_eV_per_atom": -1.634, "energy_above_hull_meV_per_atom": 12, "cohesive_energy_eV_per_atom": 4.06, "band_gap_eV": 2.11, "gap_is_direct": true, "least_direct_gap_eV": 2.11, "density_g_per_cm3": 4.95, "volume_Å3_per_atom": 26.31, "magnetic_order": "none", "dimensions_of_bonding": 3, "is_polar": false, "nearest_neighbours_Å": {"Cd–S": 2.5, "Ba–S": 3.14}, "neighbours": {"Ba": "7 S at 3.14 to 3.31 Å", "Cd": "5 S at 2.50 to 3.11 Å [distorted CdS₅ trigonal bipyramid]", "S1": "2 Cd at 2.50 and 2.85 Å (176° apart) and 4 Ba (2 at 3.14 and 2 at 3.16 Å)", "S2": "3 Cd (2 at 2.55 and 1 at 3.11 Å, the nearest two 110° apart) and 3 Ba (2 at 3.27 and 1 at 3.31 Å)"}, "shortest_distances_of_other_pairs_Å": {"Ba–Cd": 3.94}, "lowest_mixture_of_other_formulas": [{"formula": "Ba2CdS3", "space_group": "Pnma", "share_of_atoms": 0.75, "formation_energy_eV_per_atom": -1.934, "structure_is_from": "the Materials Project"}, {"formula": "CdS", "space_group": "P6_3mc", "share_of_atoms": 0.25, "formation_energy_eV_per_atom": -0.786, "structure_is_from": "the Materials Project"}], "energy_above_that_mixture_meV_per_atom": 12}, "measured": ["Measured at an unlisted temperature: a = 7.278 Å, b = 4.167 Å and c = 13.919 Å (Iglesias et al., Journal of Solid State Chemistry 9, 6, 1974; COD 1540139). The relaxed volume is 0.3% smaller. In the measured cell, the relaxed fractional coordinates put every atom within 0.09 Å of its measured place.", "Measured: volume 26.38 Å³/atom (diffraction)."], "notes_on_the_results": {"notes": ["The crystal's relaxation moved far from the starting structure.", "Through its 7 S, Ba shares faces with 2 Ba, edges with 4 Ba and 7 Cd, and corners with 4 Ba and 3 Cd. Through its 5 S, Cd shares edges with 7 Ba and 2 Cd, and corners with 3 Ba and 4 Cd (Cd–S–Cd 110 to 176°).", "Learned potentials relaxed some other structures of this formula and put them higher, and DFT didn't calculate them, so one may still be lower.", "No moments survive from a start with parallel spins.", "The band gap is direct, at Γ."]}, "run_times": {"relaxation_and_ground_state": ["The learned potential PET-MAD, first guess at the structure, which DFT may not use (16 atoms): 10 s on 4 vCPUs (Intel Xeon).", "r²SCAN+rVV10 single point (16 atoms, 30 k-points, spin-polarised): 21 s on 4 vCPUs (AMD EPYC).", "r²SCAN+rVV10 single point (16 atoms, 135 k-points): 11 s on 16 vCPUs (AMD EPYC).", "r²SCAN+rVV10 relaxation (16 atoms, 30 k-points, 8 steps): 14 s on 16 vCPUs (AMD EPYC).", "r²SCAN+rVV10 single point with band energies (16 atoms, 24 k-points, bands at 44 k-points): 13 s on 16 vCPUs (AMD EPYC).", "r²SCAN+rVV10 single point with band energies (16 atoms, 24 k-points, bands at 4 k-points): 12 s on 4 vCPUs (AMD EPYC).", "Together these used 13 vCPU-minutes."]}}